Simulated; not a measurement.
{"formula": "ZrW2", "space_group": "Fd-3m", "property": "phonon-limited electrical resistivity", "method": {"name": "Harmonic phonons and their coupling to the electrons by linear response in PBEsol, with spin–orbit coupling, and then the Boltzmann equation, whose result our own script scales to the converged plasma energy", "program": "dft", "known_error": "In our tests on 16 heavy metals it gave 0.6 to 1.3 times the measured resistivities, and typically 0.85 times."}, "notes": ["The mesh of phonons stands for a supercell 13 Å wide. The electrons' smearing of 0.4 eV, with which the phonons were calculated, can hide a weak charge-density wave. For the sums over the Fermi surface, the phonons and their coupling were interpolated onto a much denser mesh.", "The wire is a square one along an edge of the cubic cell, whose walls scatter every electron diffusely. Wires in other directions may differ: in our two tests on cubic metals, they gave up to 7% more in NiAl, and about twice as much in ReO₃.", "In our tests on 19 superconductors, which were without spin–orbit coupling, λ in PBEsol missed the value inferred from experiment by a factor of 1.4 on average.", "It's in PBEsol since we don't run r²SCAN's linear response with spin–orbit coupling."], "caution": "Some of these results are doubtful; see the notes after them.", "structure": {"origin_choice": 2, "cell": {"a": 7.632}, "sites": [["Zr", "8a", 0.125, 0.125, 0.125], ["W", "16d", 0.5, 0.5, 0.5]], "relaxed_in": "r²SCAN", "starting_structure": "a measured one from the Crystallography Open Database"}, "values": {"resistivity_300K_microohm_cm": 12, "resistivity_rise_300K_percent_per_K": 0.36, "resistivity_77K_microohm_cm": 1.8, "resistivity_of_8nm_wire_along_best_of_three_axes_300K_microohm_cm": 30, "current_weighted_mean_free_path_300K_nm": 13, "drude_lifetime_300K_fs": 19, "electronic_thermal_conductivity_by_wiedemann_franz_300K_W_per_m_K": 61, "plasma_energy_eV": 4.6, "root_mean_square_fermi_speed_1e6_m_per_s": 0.56, "states_of_both_spins_at_fermi_level_per_eV_per_atom": 0.47, "electron_phonon_coupling_lambda": 0.22, "transport_electron_phonon_coupling": 0.22, "phonon_energy_below_which_half_of_the_transport_coupling_lies_meV": 18, "phonon_energy_below_which_half_of_the_resistivity_at_77K_lies_meV": 17}, "ground_state": {"method": "r²SCAN", "program": "dft", "energy_above_hull_meV_per_atom": 0, "magnetic_order": "none"}, "notes_on_the_results": {"notes": ["The values aren't for the structure given, but for the one to which it relaxes again in PBEsol without spin–orbit coupling, where its volume is 2.0% smaller.", "In μΩ cm, the resistivity is 1207 times the transport coupling, λ_tr, over the square of the plasma energy in eV, times 0.96 for how fully 300 K excites the phonons, and times 0.99 for the rest: the current favours the states that scatter least, and the bands change within kT of the Fermi level. The rise with temperature and the value at 77 K are by Ziman's formula, which at 77 K lay 10 to 80% above the full Boltzmann equation in our tests.", "The mean free path isn't scaled to the converged plasma energy, and its convergence with the mesh for the Fermi surface wasn't checked. With an eighth of the points on the mesh for the Fermi surface, the resistivity comes out within 1%, and the wire's differs by under 1%. The full mesh's density of states is within 3% of the converged one. The phonons' own mesh wasn't refined. At q = (0.5, 0.5, 0.5) in the reciprocal axes of the cell that is given, where a distortion would double the primitive cell, the phonons are merely interpolated, so an instability there could be missed.", "The remaining notes are on the crystal's structure and ground state.", "Learned potentials relaxed some other structures of this formula and put them higher, and DFT didn't calculate them, so one may still be lower."]}, "run_times": {"this_property": ["PBEsol single point, 2 runs (6 atoms): 4 s (5×5×5 k-mesh) and 4 s (9×9×9 k-mesh) on 4 vCPUs.", "PBEsol relaxation (6 atoms, 7×7×7 k-mesh, 5 steps): 4 s on 4 vCPUs (AMD EPYC 9R45).", "PBEsol+SOC DFPT electron–phonon coupling with its ground state, Boltzmann resistivity and Eliashberg equations (6 atoms, 432 k-points, 16-point q-mesh, 8,192-point fine k- and q-mesh): 22 min on 60 vCPUs (Intel Xeon).", "Together these used 22 vCPU-hours."]}}